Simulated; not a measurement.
{"material": "NiSi on InGaP₂(001)", "family": "semiconductors under one contact", "design": {"semiconductor": "InGaP2", "face": "(001)", "contact": "NiSi"}, "name": "NiSi on InGaP₂(001)", "semiconductor": "InGaP2", "semiconductor_face": "(001)", "contact": "NiSi", "contact_structure": "MnP type", "contact_space_group": "Pnma", "spin": "none, so any magnetic order is left out", "terminating_element": null, "segregated_element": null, "method": "Periodic cells of alternating semiconductor and contact, each with two interfaces and its own orientation of the contact, which takes the strain. The learned potential PET-MAD chose each cell's endings and arrangement. Our DFT code then relaxed all but the semiconductor's middle in r²SCAN (PAW, 480 eV). A barrier joins r²SCAN's Fermi level to the bulk's HSE06 band edges through the electrostatic potential in that middle, with spin–orbit coupling in the valence edge. It and the interface energy are means of the cell's two interfaces. The interface energy is against the bulk semiconductor and the strained contact, whose strain energy is the learned potential's, at the chemical potentials given, which are in the middle of any range that is left free, and against the pure element for any added atoms. That with no reservoir has each cell at the potentials that favour it least, of those that the two crystals allow with the difference between the two mixed elements held as given. A relaxation has settled once its forces are under 0.12 eV/Å and the next step promises under 0.03 eV, or once they are under 0.35 eV/Å and two steps have gained under 0.03 eV.", "check_against_measurements": {"summary": "The calculated electron barriers were compared with 84 published values, for cleanly laid metals and a few silicides on 16 semiconductors, and their difference between two semiconductors under one contact was 0.42 eV off (root mean square), or 0.38 eV without two partly finished cases. Diamond, SiC, GaN and ZnO were then set aside, as their barriers had been 0.6 to 1.2 eV off in separate checks of changing the contact, and on the other eleven it was 0.30 eV off, against 0.58 eV for predicting none, with barriers that were 0.16 eV too low on average, and nearly 0.4 eV on ZnS, ZnTe and CdTe. The difference between two contacts on one III–V crystal was worse than predicting none, and so was that between two nitrides or other such compounds on Si or Ge. On Ge, counting a later comparison, six of the seven contacts that were calculated under 0.35 eV measure 0.49 to 0.60. The ordered alloys, InAs, GaSb, AlSb, AlP, BP, BAs, BeTe, CdSe, the polar faces of CdS, compound contacts on any of these but Si and Ge, hole barriers, interface energies and the effect of changing the face are unchecked.", "properties": {"electron barrier": {"bar": "missed, with an error in a change of 0.42 eV, against a bar of 0.40 and 1.50 for predicting no change, once two partly finished cases are counted", "least_change_taken_as_resolved": "0.45 eV"}}, "failed": {"a barrier's change between two contacts on one III–V crystal": "an error in a change of 0.22 eV, against a bar of 0.40 and 0.17 for predicting no change", "a barrier's change between two nitrides or other such compounds on Si or Ge": "an error in a change of 0.36 eV, against a bar of 0.40 and 0.26 for predicting no change"}}, "notes": ["every interface is clean and at 0 K; the search lets the outer 3 to 4 Å of each crystal mix, which for a reactive metal can take up most or all of the contact, as that may be only 11 Å thick", "the search is short and can miss the lowest arrangement, and the barriers have no image lowering or band bending", "the k-mesh is shifted to leave out the zone's centre, so states at a band's very edge aren't sampled; a negative barrier means that the Fermi level lies in the band, and its size is rough", "VASP supplied the band edges' small steps from the k-mesh to the true extrema, and the spin–orbit shift", "the two mixed elements' chemical potentials differ as the energies of formation of InP and GaP do, or as nearly as the contact allows", "InGaP₂ is an ordered crystal, which stands for the alloy with equal parts"], "caution": "Some of these results are doubtful; see the notes after them.", "electron_barrier_eV": 0.73, "hole_barrier_eV": 1.01, "hse06_band_gap_eV": 1.73, "interface_energy_J_per_m2": 1.15, "interface_energy_with_no_reservoir_J_per_m2": 1.76, "values_are": "means over the cells", "cells_without_a_result": 0, "barrier_standard_error_eV": 0.09, "barrier_standard_error_is": "from the difference between a cell's two interfaces", "chemical_potentials_against_the_elements_eV": {"In": -0.35, "Ga": -0.64, "P": -0.35, "Ni": -0.48, "Si": -0.48}, "cells": [{"contact_face": "(100)", "contact_strains_percent": [1.6, 1.4], "area_angstrom2": 96.1, "formula": "Ga24In25Ni70P55Si59", "electron_barrier_eV": 0.77, "hole_barrier_eV": 0.97, "interface_energy_J_per_m2": 1.14, "rough_electron_barriers_at_the_semiconductors_upper_and_lower_faces_from_the_field_in_its_middle_eV": [0.58, 0.96], "k_mesh": [6, 2, 1], "largest_force_eV_per_angstrom": 0.098, "relaxation_settled": true, "thickest_mixed_layer_angstrom": 0.9, "contact_atoms": 129, "contact_atoms_over_3.6_angstrom_from_the_semiconductors": 85, "structure_from_the_learned_potential": {"lattice_angstrom": [[4.002, 4.002, 0.0], [-12.006, 12.006, 0.0], [-4.138, 4.369, 40.496]], "species": ["Ni", "Ni", "Ni", "Ni", "Ni", "Ni", "Ni", "Ni", "Ni", "Ni", "Si", "Si", "Si", "Si", "Si", "Si", "Si", "Si", "P", "Si", "Ni", "Ni", "Ni", "Ni", "Ni", "Ni", "Ni", "Ni", "Ni", "Ni", "P", "P", "P", "P", "P", "P", "In", "In", "In", "In", "In", "In", "P", "P", "P", "P", "P", "P", "Ga", "Ga", "Ga", "Ga", "Ga", "Ga", "P", "P", "P", "P", "P", "P", "In", "In", "In", "In", "In", "In", "P", "P", "P", "P", "P", "P", "Ga", "Ga", "Ga", "Ga", "Ga", "Ga", "P", "P", "P", "P", "P", "P", "In", "In", "In", "In", "In", "In", "P", "P", "P", "P", "P", "P", "Ga", "Ga", "Ga", "Ga", "Ga", "Ga", "P", "P", "P", "P", "P", "P", "In", "In", "In", "In", "In", "In", "P", "P", "P", "P", "P", "P", "Ga", "Ga", "Ga", "Ga", "Ga", "Ga", "P", "P", "In", "P", "P", "P", "P", "Ni", "Ni", "Ni", "Ni", "Ni", "Ni", "Ni", "Ni", "Ni", "Ni", "Si", "Si", "Si", "Si", "Si", "Si", "Si", "Si", "Si", "Si", "Ni", "Ni", "Ni", "Ni", "Ni", "Ni", "Ni", "Ni", "Ni", "Ni", "Si", "Si", "Si", "Si", "Si", "Si", "Si", "Si", "Si", "Si", "Ni", "Ni", "Ni", "Ni", "Ni", "Ni", "Ni", "Ni", "Ni", "Ni", "Si", "Si", "Si", "Si", "Si", "Si", "Si", "Si", "Si", "Si", "Ni", "Ni", "Ni", "Ni", "Ni", "Ni", "Ni", "Ni", "Ni", "Ni", "Si", "Si", "Si", "Si", "Si", "Si", "Si", "Si", "Si", "Si", "Ni", "Ni", "Ni", "Ni", "Ni", "Ni", "Ni", "Ni", "Ni", "Ni", "Si", "Si", "Si", "Si", "Si", "Si", "Si", "Si", "Si", "Si"], "cartesian_positions_angstrom": [[-8.0, 15.645, -15.199], [-0.741, 8.329, -15.176], [1.662, 5.916, -15.154], [-5.645, 13.179, -15.112], [-3.143, 10.759, -15.06], [1.305, 3.281, -15.102], [-1.06, 5.567, -15.082], [-3.491, 8.021, -15.049], [-8.299, 12.828, -15.066], [-5.942, 10.475, -14.995], [-7.528, 8.894, -14.239], [-2.677, 3.966, -14.238], [-9.974, 11.313, -14.223], [-4.984, 6.426, -14.208], [-0.216, 1.772, -14.232], [-1.834, 7.16, -13.53], [-9.016, 14.52, -13.527], [-4.358, 9.673, -13.437], [-6.724, 12.21, -13.364], [0.583, 4.872, -13.379], [-4.303, 4.757, -12.675], [-1.57, 5.054, -12.672], [-9.187, 9.739, -12.663], [-11.689, 12.206, -12.662], [-8.849, 12.42, -12.651], [-6.494, 10.142, -12.569], [-1.78, 2.378, -12.604], [-3.912, 7.614, -12.565], [0.992, 2.769, -12.553], [-6.428, 6.475, -12.409], [-7.698, 8.244, -11.928], [2.339, 4.282, -11.67], [-2.104, 8.344, -11.449], [-10.204, 11.298, -11.369], [-5.548, 8.423, -11.335], [-2.782, 3.94, -11.287], [-9.977, 13.786, -10.227], [-1.92, 6.112, -10.046], [-6.019, 10.54, -9.802], [2.006, 5.97, -9.748], [-5.977, 13.373, -9.728], [-6.012, 6.259, -9.667], [0.12, 1.983, -8.424], [-8.112, 13.951, -8.418], [-3.885, 6.065, -8.354], [-0.05, 5.978, -8.315], [-7.99, 9.977, -8.27], [-4.041, 10.081, -8.226], [-7.979, 8.042, -6.916], [-8.105, 12.006, -7.03], [-3.97, 4.027, -7.054], [-3.955, 8.034, -7.005], [-0.016, -0.04, -7.109], [0.02, 3.959, -7.037], [-6.054, 12.016, -5.712], [-10.072, 11.996, -5.715], [-1.952, 8.013, -5.719], [-5.952, 8.005, -5.684], [2.013, 4.003, -5.74], [-1.983, 3.989, -5.734], [-6.003, 10.005, -4.164], [-10.005, 10.005, -4.164], [-2.001, 6.003, -4.164], [-6.003, 6.003, -4.164], [-10.005, 14.007, -4.164], [-2.001, 2.001, -4.164], [-4.002, 10.005, -2.616], [-8.004, 10.005, -2.616], [0.0, 6.003, -2.616], [-4.002, 6.003, -2.616], [-8.004, 14.007, -2.616], [0.0, 2.001, -2.616], [-8.004, 8.004, -1.308], [-8.004, 12.006, -1.308], [-4.002, 4.002, -1.308], [-4.002, 8.004, -1.308], [0.0, 0.0, -1.308], [0.0, 4.002, -1.308], [-6.003, 12.006, 0.0], [-10.005, 12.006, 0.0], [-2.001, 8.004, 0.0], [-6.003, 8.004, 0.0], [2.001, 4.002, 0.0], [-2.001, 4.002, 0.0], [-6.003, 10.005, 1.549], [-10.005, 10.005, 1.549], [-2.001, 6.003, 1.549], [-6.003, 6.003, 1.549], [-10.005, 14.007, 1.549], [-2.001, 2.001, 1.549], [-4.002, 10.005, 3.098], [-8.004, 10.005, 3.098], [0.0, 6.003, 3.098], [-4.002, 6.003, 3.098], [-8.004, 14.007, 3.098], [0.0, 2.001, 3.098], [-8.004, 8.004, 4.406], [-8.004, 12.006, 4.406], [-4.002, 4.002, 4.406], [-4.002, 8.004, 4.406], [0.0, 0.0, 4.406], [0.0, 4.002, 4.406], [-5.989, 11.992, 5.72], [-9.996, 12.058, 5.666], [-2.037, 8.002, 5.775], [-5.996, 7.991, 5.773], [2.018, 3.976, 5.692], [-2.018, 3.992, 5.698], [-9.988, 10.066, 7.156], [-1.924, 1.976, 7.208], [-9.954, 14.011, 7.274], [-2.058, 5.953, 7.284], [-6.007, 10.011, 7.313], [-2.111, 10.0, 7.356], [0.029, 5.729, 8.662], [-8.061, 10.239, 8.776], [-7.898, 14.093, 8.768], [0.048, 1.952, 8.787], [-4.092, 5.621, 8.872], [-4.074, 10.176, 8.962], [-8.24, 8.303, 10.009], [0.086, 7.549, 10.052], [0.117, 3.903, 10.138], [-7.938, 12.188, 10.127], [-11.969, 12.0, 10.14], [-4.365, 6.342, 11.035], [-9.949, 12.646, 11.286], [-1.912, 3.529, 11.325], [-3.735, 9.19, 11.377], [2.109, 4.043, 11.518], [-6.668, 8.35, 11.706], [-6.11, 11.966, 11.701], [-1.192, 6.842, 11.979], [-1.357, 1.947, 12.728], [-8.494, 9.277, 12.73], [-3.656, 4.408, 12.751], [-5.923, 6.587, 12.753], [-8.215, 12.054, 12.779], [-5.857, 10.037, 12.76], [1.722, 2.205, 12.807], [-1.034, 4.797, 12.87], [-3.209, 7.081, 12.878], [-10.789, 11.632, 12.947], [-6.574, 13.52, 13.627], [-4.048, 11.171, 13.607], [0.597, 6.266, 13.658], [-1.684, 8.598, 13.737], [3.092, 3.908, 13.722], [-0.095, 3.052, 14.274], [-4.924, 7.938, 14.322], [-7.433, 10.379, 14.383], [-2.57, 5.459, 14.473], [-9.695, 12.724, 14.52], [-2.503, 10.37, 15.213], [2.295, 5.527, 15.243], [-4.915, 12.768, 15.242], [-0.069, 7.88, 15.294], [-5.265, 10.025, 15.255], [-7.3, 15.148, 15.311], [1.928, 2.819, 15.342], [-0.43, 5.14, 15.341], [-7.606, 12.429, 15.353], [-2.848, 7.574, 15.368], [-6.804, 8.462, 16.151], [-9.2, 10.841, 16.249], [0.376, 1.247, 16.231], [-1.97, 3.602, 16.224], [-4.428, 6.012, 16.222], [-3.626, 9.258, 16.863], [-5.99, 11.65, 16.902], [-8.417, 14.045, 16.934], [1.209, 4.438, 16.926], [-1.204, 6.799, 16.922], [-6.062, 6.815, 17.742], [-8.432, 9.2, 17.778], [-10.849, 11.607, 17.8], [-1.233, 1.984, 17.798], [-3.638, 4.373, 17.781], [-5.711, 9.551, 17.824], [-8.09, 11.952, 17.88], [1.498, 2.341, 17.877], [-0.885, 4.716, 17.875], [-3.307, 7.156, 17.846], [-4.151, 11.104, 18.72], [-6.535, 13.508, 18.75], [3.063, 3.89, 18.761], [0.671, 6.286, 18.752], [-1.738, 8.714, 18.71], [-4.949, 7.912, 19.4], [-7.344, 10.308, 19.433], [-9.742, 12.702, 19.447], [-0.131, 3.082, 19.458], [-2.532, 5.501, 19.41], [-2.503, 10.35, 20.269], [-4.905, 12.747, 20.309], [-7.3, 15.144, 20.328], [2.311, 5.524, 20.329], [-0.092, 7.938, 20.286], [-5.249, 10.003, 20.37], [-7.646, 12.403, 20.403], [1.966, 2.787, 20.416], [-0.44, 5.183, 20.394], [-2.848, 7.599, 20.351], [-6.808, 8.442, 21.241], [-9.206, 10.839, 21.285], [0.406, 1.231, 21.296], [-2.002, 3.624, 21.264], [-4.408, 6.034, 21.222], [-3.606, 9.24, 21.915], [-6.013, 11.637, 21.962], [-8.398, 14.048, 21.99], [1.199, 4.418, 21.978], [-1.203, 6.834, 21.927], [-6.043, 6.796, 22.787], [-8.441, 9.183, 22.828], [-10.841, 11.605, 22.868], [-1.251, 1.981, 22.852], [-3.64, 4.404, 22.801], [-5.696, 9.531, 22.896], [-8.108, 11.952, 22.934], [1.506, 2.325, 22.964], [-0.903, 4.741, 22.913], [-3.3, 7.146, 22.859], [-4.123, 11.072, 23.766], [-6.535, 13.506, 23.809], [3.071, 3.892, 23.839], [0.641, 6.317, 23.772], [-1.748, 8.706, 23.717], [-4.932, 7.872, 24.432], [-7.31, 10.292, 24.465], [-9.751, 12.701, 24.559], [-0.173, 3.097, 24.489], [-2.525, 5.546, 24.441]]}, "structure_relaxed_in_r2scan": {"lattice_angstrom": [[4.002, 4.002, 0.0], [-12.006, 12.006, 0.0], [-4.138, 4.369, 40.459]], "species": ["Ni", "Ni", "Ni", "Ni", "Ni", "Ni", "Ni", "Ni", "Ni", "Ni", "Si", "Si", "Si", "Si", "Si", "Si", "Si", "Si", "P", "Si", "Ni", "Ni", "Ni", "Ni", "Ni", "Ni", "Ni", "Ni", "Ni", "Ni", "P", "P", "P", "P", "P", "P", "In", "In", "In", "In", "In", "In", "P", "P", "P", "P", "P", "P", "Ga", "Ga", "Ga", "Ga", "Ga", "Ga", "P", "P", "P", "P", "P", "P", "In", "In", "In", "In", "In", "In", "P", "P", "P", "P", "P", "P", "Ga", "Ga", "Ga", "Ga", "Ga", "Ga", "P", "P", "P", "P", "P", "P", "In", "In", "In", "In", "In", "In", "P", "P", "P", "P", "P", "P", "Ga", "Ga", "Ga", "Ga", "Ga", "Ga", "P", "P", "P", "P", "P", "P", "In", "In", "In", "In", "In", "In", "P", "P", "P", "P", "P", "P", "Ga", "Ga", "Ga", "Ga", "Ga", "Ga", "P", "P", "In", "P", "P", "P", "P", "Ni", "Ni", "Ni", "Ni", "Ni", "Ni", "Ni", "Ni", "Ni", "Ni", "Si", "Si", "Si", "Si", "Si", "Si", "Si", "Si", "Si", "Si", "Ni", "Ni", "Ni", "Ni", "Ni", "Ni", "Ni", "Ni", "Ni", "Ni", "Si", "Si", "Si", "Si", "Si", "Si", "Si", "Si", "Si", "Si", "Ni", "Ni", "Ni", "Ni", "Ni", "Ni", "Ni", "Ni", "Ni", "Ni", "Si", "Si", "Si", "Si", "Si", "Si", "Si", "Si", "Si", "Si", "Ni", "Ni", "Ni", "Ni", "Ni", "Ni", "Ni", "Ni", "Ni", "Ni", "Si", "Si", "Si", "Si", "Si", "Si", "Si", "Si", "Si", "Si", "Ni", "Ni", "Ni", "Ni", "Ni", "Ni", "Ni", "Ni", "Ni", "Ni", "Si", "Si", "Si", "Si", "Si", "Si", "Si", "Si", "Si", "Si"], "cartesian_positions_angstrom": [[-7.997, 15.651, -15.196], [-0.735, 8.317, -15.177], [1.653, 5.929, -15.164], [-5.648, 13.183, -15.106], [-3.153, 10.751, -15.056], [1.302, 3.284, -15.095], [-1.054, 5.562, -15.082], [-3.502, 8.016, -15.064], [-8.286, 12.816, -15.06], [-5.965, 10.483, -14.976], [-7.538, 8.886, -14.214], [-2.673, 3.969, -14.219], [-9.976, 11.318, -14.208], [-4.987, 6.405, -14.184], [-0.232, 1.766, -14.226], [-1.842, 7.163, -13.528], [-9.01, 14.533, -13.527], [-4.362, 9.667, -13.433], [-6.73, 12.216, -13.332], [0.601, 4.862, -13.373], [-4.282, 4.723, -12.675], [-1.536, 5.061, -12.683], [-9.227, 9.758, -12.652], [-11.677, 12.218, -12.652], [-8.852, 12.443, -12.651], [-6.47, 10.127, -12.554], [-1.784, 2.36, -12.572], [-3.911, 7.64, -12.589], [0.996, 2.737, -12.555], [-6.441, 6.482, -12.398], [-7.724, 8.266, -11.943], [2.333, 4.268, -11.69], [-2.105, 8.35, -11.462], [-10.18, 11.316, -11.355], [-5.546, 8.378, -11.323], [-2.733, 3.981, -11.289], [-9.988, 13.784, -10.214], [-1.914, 6.141, -10.044], [-6.044, 10.564, -9.822], [2.01, 5.988, -9.772], [-5.977, 13.351, -9.72], [-6.015, 6.264, -9.664], [0.108, 1.991, -8.424], [-8.111, 13.962, -8.415], [-3.887, 6.061, -8.352], [-0.031, 5.978, -8.324], [-7.994, 9.97, -8.268], [-4.054, 10.069, -8.238], [-7.986, 8.033, -6.922], [-8.102, 11.999, -7.035], [-3.969, 4.026, -7.055], [-3.961, 8.03, -7.008], [-0.019, -0.034, -7.112], [0.022, 3.964, -7.038], [-6.056, 12.017, -5.705], [-10.072, 12.0, -5.714], [-1.957, 8.011, -5.717], [-5.957, 8.003, -5.681], [2.014, 4.004, -5.736], [-1.982, 3.991, -5.73], [-6.003, 10.005, -4.164], [-10.005, 10.005, -4.164], [-2.001, 6.003, -4.164], [-6.003, 6.003, -4.164], [-10.005, 14.007, -4.164], [-2.001, 2.001, -4.164], [-4.002, 10.005, -2.616], [-8.004, 10.005, -2.616], [0.0, 6.003, -2.616], [-4.002, 6.003, -2.616], [-8.004, 14.007, -2.616], [0.0, 2.001, -2.616], [-8.004, 8.004, -1.308], [-8.004, 12.006, -1.308], [-4.002, 4.002, -1.308], [-4.002, 8.004, -1.308], [0.0, 0.0, -1.308], [0.0, 4.002, -1.308], [-6.003, 12.006, 0.0], [-10.005, 12.006, 0.0], [-2.001, 8.004, 0.0], [-6.003, 8.004, 0.0], [2.001, 4.002, 0.0], [-2.001, 4.002, 0.0], [-6.003, 10.005, 1.549], [-10.005, 10.005, 1.549], [-2.001, 6.003, 1.549], [-6.003, 6.003, 1.549], [-10.005, 14.007, 1.549], [-2.001, 2.001, 1.549], [-4.002, 10.005, 3.098], [-8.004, 10.005, 3.098], [0.0, 6.003, 3.098], [-4.002, 6.003, 3.098], [-8.004, 14.007, 3.098], [0.0, 2.001, 3.098], [-8.004, 8.004, 4.406], [-8.004, 12.006, 4.406], [-4.002, 4.002, 4.406], [-4.002, 8.004, 4.406], [0.0, 0.0, 4.406], [0.0, 4.002, 4.406], [-5.99, 11.989, 5.721], [-9.997, 12.06, 5.669], [-2.035, 8.007, 5.772], [-5.998, 7.995, 5.767], [2.019, 3.976, 5.695], [-2.015, 3.992, 5.705], [-9.982, 10.061, 7.158], [-1.919, 1.975, 7.22], [-9.951, 14.009, 7.287], [-2.066, 5.961, 7.291], [-5.998, 10.007, 7.33], [-2.098, 10.009, 7.371], [0.028, 5.715, 8.662], [-8.063, 10.248, 8.783], [-7.89, 14.088, 8.773], [0.057, 1.937, 8.809], [-4.08, 5.624, 8.895], [-4.067, 10.191, 8.97], [-8.215, 8.308, 10.02], [0.075, 7.548, 10.049], [0.127, 3.894, 10.151], [-7.944, 12.189, 10.131], [-11.947, 11.985, 10.171], [-4.348, 6.312, 11.085], [-9.921, 12.675, 11.304], [-1.927, 3.544, 11.33], [-3.776, 9.199, 11.396], [2.118, 4.05, 11.508], [-6.554, 8.372, 11.633], [-6.095, 12.009, 11.716], [-1.201, 6.858, 11.982], [-1.395, 1.957, 12.719], [-8.425, 9.21, 12.743], [-3.672, 4.438, 12.751], [-5.955, 6.602, 12.775], [-8.148, 12.021, 12.778], [-5.898, 10.078, 12.769], [1.692, 2.248, 12.82], [-1.031, 4.799, 12.871], [-3.221, 7.096, 12.92], [-10.796, 11.646, 12.929], [-6.536, 13.537, 13.6], [-4.056, 11.146, 13.633], [0.592, 6.296, 13.652], [-1.706, 8.603, 13.728], [3.099, 3.919, 13.709], [-0.1, 3.04, 14.274], [-4.932, 7.92, 14.344], [-7.43, 10.374, 14.408], [-2.576, 5.465, 14.47], [-9.702, 12.736, 14.488], [-2.512, 10.366, 15.238], [2.282, 5.525, 15.237], [-4.916, 12.763, 15.249], [-0.089, 7.892, 15.298], [-5.258, 10.01, 15.276], [-7.301, 15.152, 15.293], [1.946, 2.82, 15.34], [-0.434, 5.142, 15.324], [-7.617, 12.441, 15.34], [-2.862, 7.582, 15.378], [-6.822, 8.452, 16.176], [-9.214, 10.839, 16.238], [0.366, 1.239, 16.22], [-1.982, 3.592, 16.207], [-4.441, 6.004, 16.238], [-3.634, 9.248, 16.893], [-6.007, 11.645, 16.902], [-8.42, 14.049, 16.934], [1.203, 4.43, 16.923], [-1.212, 6.788, 16.928], [-6.062, 6.811, 17.752], [-8.452, 9.21, 17.773], [-10.85, 11.61, 17.793], [-1.238, 1.989, 17.787], [-3.642, 4.371, 17.774], [-5.721, 9.555, 17.82], [-8.1, 11.953, 17.863], [1.493, 2.335, 17.86], [-0.889, 4.703, 17.856], [-3.307, 7.146, 17.841], [-4.146, 11.116, 18.722], [-6.544, 13.517, 18.747], [3.067, 3.898, 18.749], [0.674, 6.283, 18.739], [-1.73, 8.72, 18.713], [-4.948, 7.924, 19.4], [-7.348, 10.317, 19.427], [-9.741, 12.712, 19.441], [-0.131, 3.087, 19.446], [-2.523, 5.496, 19.406], [-2.51, 10.347, 20.273], [-4.916, 12.749, 20.304], [-7.307, 15.146, 20.324], [2.301, 5.522, 20.323], [-0.093, 7.934, 20.279], [-5.257, 10.012, 20.362], [-7.653, 12.409, 20.396], [1.964, 2.792, 20.399], [-0.436, 5.182, 20.379], [-2.846, 7.593, 20.34], [-6.818, 8.439, 21.219], [-9.221, 10.838, 21.271], [0.397, 1.226, 21.268], [-2.01, 3.619, 21.243], [-4.415, 6.028, 21.202], [-3.623, 9.226, 21.896], [-6.03, 11.634, 21.944], [-8.412, 14.05, 21.971], [1.189, 4.409, 21.96], [-1.206, 6.823, 21.908], [-6.053, 6.798, 22.77], [-8.445, 9.186, 22.818], [-10.85, 11.612, 22.859], [-1.25, 1.972, 22.835], [-3.642, 4.406, 22.79], [-5.709, 9.533, 22.885], [-8.116, 11.96, 22.915], [1.5, 2.32, 22.938], [-0.903, 4.738, 22.886], [-3.298, 7.14, 22.839], [-4.129, 11.081, 23.722], [-6.528, 13.52, 23.785], [3.063, 3.892, 23.82], [0.648, 6.326, 23.741], [-1.743, 8.712, 23.686], [-4.923, 7.871, 24.404], [-7.316, 10.301, 24.452], [-9.754, 12.717, 24.548], [-0.176, 3.098, 24.462], [-2.514, 5.552, 24.423]]}}, {"contact_face": "(100)", "contact_strains_percent": [5.1, -1.9], "area_angstrom2": 96.1, "formula": "Ga24In24Ni71P54Si60", "electron_barrier_eV": 0.67, "hole_barrier_eV": 1.06, "interface_energy_J_per_m2": 1.13, "rough_electron_barriers_at_the_semiconductors_upper_and_lower_faces_from_the_field_in_its_middle_eV": [0.75, 0.59], "k_mesh": [4, 4, 1], "largest_force_eV_per_angstrom": 0.078, "relaxation_settled": true, "thickest_mixed_layer_angstrom": 0.0, "contact_atoms": 131, "contact_atoms_over_3.6_angstrom_from_the_semiconductors": 91, "structure_from_the_learned_potential": {"lattice_angstrom": [[4.002, 8.004, 0.0], [-8.004, 8.004, 0.0], [2.383, 2.34, 40.535]], "species": ["Ni", "Ni", "Ni", "Ni", "Ni", "Ni", "Ni", "Ni", "Ni", "Ni", "Si", "Si", "Si", "Si", "Si", "Si", "Si", "Si", "Si", "Si", "Ni", "Ni", "Ni", "Ni", "Ni", "Ni", "Ni", "Ni", "Ni", "Ni", "Ni", "P", "P", "P", "P", "P", "P", "In", "In", "In", "In", "In", "In", "P", "P", "P", "P", "P", "P", "Ga", "Ga", "Ga", "Ga", "Ga", "Ga", "P", "P", "P", "P", "P", "P", "In", "In", "In", "In", "In", "In", "P", "P", "P", "P", "P", "P", "Ga", "Ga", "Ga", "Ga", "Ga", "Ga", "P", "P", "P", "P", "P", "P", "In", "In", "In", "In", "In", "In", "P", "P", "P", "P", "P", "P", "Ga", "Ga", "Ga", "Ga", "Ga", "Ga", "P", "P", "P", "P", "P", "P", "In", "In", "In", "In", "In", "In", "P", "P", "P", "P", "P", "P", "Ga", "Ga", "Ga", "Ga", "Ga", "Ga", "P", "P", "P", "P", "P", "P", "Ni", "Ni", "Ni", "Ni", "Ni", "Ni", "Ni", "Ni", "Ni", "Ni", "Si", "Si", "Si", "Si", "Si", "Si", "Si", "Si", "Si", "Si", "Ni", "Ni", "Ni", "Ni", "Ni", "Ni", "Ni", "Ni", "Ni", "Ni", "Si", "Si", "Si", "Si", "Si", "Si", "Si", "Si", "Si", "Si", "Ni", "Ni", "Ni", "Ni", "Ni", "Ni", "Ni", "Ni", "Ni", "Ni", "Si", "Si", "Si", "Si", "Si", "Si", "Si", "Si", "Si", "Si", "Ni", "Ni", "Ni", "Ni", "Ni", "Ni", "Ni", "Ni", "Ni", "Ni", "Si", "Si", "Si", "Si", "Si", "Si", "Si", "Si", "Si", "Si", "Ni", "Ni", "Ni", "Ni", "Ni", "Ni", "Ni", "Ni", "Ni", "Ni", "Si", "Si", "Si", "Si", "Si", "Si", "Si", "Si", "Si", "Si"], "cartesian_positions_angstrom": [[0.42, 8.226, -15.277], [-5.927, 9.818, -15.202], [-0.324, 11.469, -15.198], [1.251, 5.008, -15.201], [-5.183, 6.651, -15.187], [-4.205, 12.091, -15.156], [-1.781, 2.474, -15.166], [2.995, 7.315, -15.142], [-2.57, 5.745, -15.131], [-3.383, 8.882, -15.076], [-2.076, 12.685, -14.309], [-1.249, 9.514, -14.288], [0.336, 3.03, -14.29], [-0.344, 6.318, -14.226], [-6.842, 7.927, -14.175], [1.81, 8.672, -13.602], [-2.654, 4.036, -13.562], [2.761, 5.553, -13.542], [-4.43, 10.318, -13.499], [-3.744, 6.792, -13.418], [-0.308, 8.097, -12.716], [0.592, 4.697, -12.699], [-1.221, 2.48, -12.703], [-0.051, 10.63, -12.667], [-6.537, 9.864, -12.673], [-3.603, 12.24, -12.666], [-5.843, 6.264, -12.651], [3.58, 7.598, -12.635], [-1.804, 5.92, -12.617], [-2.46, 9.913, -12.371], [-4.466, 8.429, -12.134], [-1.56, 11.988, -11.79], [-5.612, 11.928, -11.618], [-2.316, 7.883, -11.6], [-6.574, 7.99, -11.421], [1.606, 7.966, -11.401], [-1.14, 4.207, -11.38], [-1.973, 2.041, -9.983], [1.957, 5.868, -9.95], [-2.011, 13.858, -9.936], [-5.991, 10.024, -9.857], [-1.975, 10.068, -9.848], [-2.012, 6.087, -9.768], [-4.022, 13.97, -8.377], [0.051, 10.048, -8.354], [-0.02, 2.02, -8.347], [-4.054, 5.992, -8.324], [-3.991, 10.003, -8.31], [0.026, 6.025, -8.295], [-4.02, 4.006, -7.006], [-3.992, 8.003, -7.007], [-4.025, 12.014, -7.013], [0.022, -0.009, -7.067], [-0.025, 4.006, -7.012], [0.051, 8.037, -7.021], [-2.019, 12.004, -5.718], [-5.998, 8.002, -5.73], [-6.022, 12.004, -5.718], [2.041, 8.006, -5.726], [-2.021, 4.003, -5.714], [-1.973, 8.006, -5.733], [-2.001, 10.005, -4.164], [-6.003, 6.003, -4.164], [-6.003, 10.005, -4.164], [2.001, 6.003, -4.164], [-2.001, 2.001, -4.164], [-2.001, 6.003, -4.164], [0.0, 10.005, -2.616], [-4.002, 6.003, -2.616], [-4.002, 10.005, -2.616], [-4.002, 14.007, -2.616], [0.0, 2.001, -2.616], [0.0, 6.003, -2.616], [-4.002, 4.002, -1.308], [-4.002, 8.004, -1.308], [-4.002, 12.006, -1.308], [0.0, 0.0, -1.308], [0.0, 4.002, -1.308], [0.0, 8.004, -1.308], [-2.001, 12.006, 0.0], [-6.003, 8.004, 0.0], [-6.003, 12.006, 0.0], [2.001, 8.004, 0.0], [-2.001, 4.002, 0.0], [-2.001, 8.004, 0.0], [-2.001, 10.005, 1.549], [-6.003, 6.003, 1.549], [-6.003, 10.005, 1.549], [2.001, 6.003, 1.549], [-2.001, 2.001, 1.549], [-2.001, 6.003, 1.549], [0.0, 10.005, 3.098], [-4.002, 6.003, 3.098], [-4.002, 10.005, 3.098], [-4.002, 14.007, 3.098], [0.0, 2.001, 3.098], [0.0, 6.003, 3.098], [-4.002, 4.002, 4.406], [-4.002, 8.004, 4.406], [-4.002, 12.006, 4.406], [0.0, 0.0, 4.406], [0.0, 4.002, 4.406], [0.0, 8.004, 4.406], [-2.002, 12.039, 5.694], [-5.998, 8.018, 5.725], [-5.995, 11.995, 5.713], [1.997, 8.004, 5.715], [-2.002, 3.975, 5.728], [-2.004, 7.963, 5.706], [-2.022, 10.009, 7.167], [2.019, 5.999, 7.244], [-2.001, 14.022, 7.272], [-2.01, 5.972, 7.282], [-5.987, 10.018, 7.293], [1.998, 9.983, 7.3], [-0.093, 9.998, 8.772], [0.028, 5.962, 8.805], [0.011, 1.945, 8.829], [-3.926, 10.03, 8.806], [-4.015, 5.999, 8.842], [-4.005, 14.006, 8.833], [-0.013, 7.986, 10.046], [-0.123, 11.971, 10.098], [-0.058, 3.965, 10.114], [-3.997, 8.044, 10.109], [-4.035, 12.022, 10.111], [-7.901, 7.946, 10.207], [1.967, 8.484, 11.237], [-6.06, 11.601, 11.4], [-2.118, 3.963, 11.427], [-1.903, 7.558, 11.439], [-5.869, 8.073, 11.527], [-2.09, 12.479, 11.674], [-3.427, 8.687, 12.646], [-4.194, 12.043, 12.652], [-1.827, 2.174, 12.655], [-0.294, 11.575, 12.658], [-2.483, 5.735, 12.674], [-5.279, 6.323, 12.714], [2.955, 7.365, 12.789], [-5.868, 9.866, 12.785], [0.442, 8.084, 12.831], [1.265, 5.051, 12.886], [-2.477, 10.707, 13.422], [-0.858, 4.316, 13.543], [0.046, 1.222, 13.553], [-3.379, 14.011, 13.563], [-1.696, 7.595, 13.719], [0.61, 9.981, 14.218], [-4.962, 8.278, 14.244], [-4.04, 5.19, 14.292], [-5.696, 11.61, 14.332], [1.49, 6.788, 14.368], [-3.55, 12.152, 15.145], [-1.174, 2.579, 15.142], [-2.798, 9.018, 15.17], [-1.953, 5.731, 15.19], [3.644, 7.422, 15.203], [-1.024, 11.244, 15.193], [-5.805, 6.379, 15.25], [-6.568, 9.64, 15.275], [-0.19, 8.073, 15.294], [0.616, 4.844, 15.299], [1.942, 8.673, 16.153], [-2.878, 3.807, 16.121], [-3.653, 7.043, 16.14], [-4.458, 10.252, 16.167], [-5.22, 13.447, 16.163], [-0.458, 6.239, 16.839], [-1.283, 9.469, 16.815], [-2.074, 12.624, 16.815], [-6.844, 7.841, 16.822], [0.328, 3.038, 16.812], [3.021, 7.243, 17.72], [-1.796, 2.44, 17.712], [-2.589, 5.622, 17.71], [-3.397, 8.821, 17.714], [-4.192, 12.033, 17.726], [0.414, 8.194, 17.786], [-0.379, 11.38, 17.778], [-5.174, 6.563, 17.781], [-5.98, 9.786, 17.792], [1.234, 4.973, 17.796], [-0.104, 1.174, 18.684], [-0.9, 4.37, 18.689], [-1.708, 7.568, 18.68], [-2.509, 10.767, 18.685], [-3.303, 13.973, 18.684], [1.496, 6.779, 19.347], [0.696, 9.976, 19.356], [-4.103, 5.166, 19.353], [-4.911, 8.364, 19.353], [-5.708, 11.572, 19.364], [3.629, 7.38, 20.252], [-1.175, 2.575, 20.253], [-1.977, 5.785, 20.251], [-2.776, 8.976, 20.254], [-3.575, 12.177, 20.254], [-0.193, 8.039, 20.32], [-0.99, 11.233, 20.317], [-5.791, 6.428, 20.322], [-6.593, 9.632, 20.325], [0.613, 4.84, 20.322], [1.938, 8.64, 21.222], [-2.863, 3.844, 21.216], [-3.668, 7.043, 21.222], [-4.464, 10.236, 21.219], [-5.261, 13.444, 21.219], [-0.465, 6.247, 21.891], [-1.264, 9.445, 21.899], [-2.062, 12.637, 21.891], [-6.862, 7.832, 21.894], [0.338, 3.045, 21.89], [3.007, 7.222, 22.792], [-1.798, 2.431, 22.779], [-2.597, 5.636, 22.786], [-3.398, 8.833, 22.801], [-4.185, 12.021, 22.786], [0.422, 8.179, 22.865], [-0.376, 11.386, 22.853], [-5.174, 6.564, 22.865], [-5.98, 9.778, 22.862], [1.227, 4.986, 22.853], [-0.109, 1.148, 23.74], [-0.914, 4.382, 23.731], [-1.707, 7.58, 23.763], [-2.486, 10.766, 23.77], [-3.308, 13.959, 23.747], [1.488, 6.779, 24.444], [0.677, 9.995, 24.436], [-4.098, 5.16, 24.453], [-4.94, 8.379, 24.43], [-5.697, 11.561, 24.41]]}, "structure_relaxed_in_r2scan": {"lattice_angstrom": [[4.002, 8.004, 0.0], [-8.004, 8.004, 0.0], [2.393, 2.33, 40.535]], "species": ["Ni", "Ni", "Ni", "Ni", "Ni", "Ni", "Ni", "Ni", "Ni", "Ni", "Si", "Si", "Si", "Si", "Si", "Si", "Si", "Si", "Si", "Si", "Ni", "Ni", "Ni", "Ni", "Ni", "Ni", "Ni", "Ni", "Ni", "Ni", "Ni", "P", "P", "P", "P", "P", "P", "In", "In", "In", "In", "In", "In", "P", "P", "P", "P", "P", "P", "Ga", "Ga", "Ga", "Ga", "Ga", "Ga", "P", "P", "P", "P", "P", "P", "In", "In", "In", "In", "In", "In", "P", "P", "P", "P", "P", "P", "Ga", "Ga", "Ga", "Ga", "Ga", "Ga", "P", "P", "P", "P", "P", "P", "In", "In", "In", "In", "In", "In", "P", "P", "P", "P", "P", "P", "Ga", "Ga", "Ga", "Ga", "Ga", "Ga", "P", "P", "P", "P", "P", "P", "In", "In", "In", "In", "In", "In", "P", "P", "P", "P", "P", "P", "Ga", "Ga", "Ga", "Ga", "Ga", "Ga", "P", "P", "P", "P", "P", "P", "Ni", "Ni", "Ni", "Ni", "Ni", "Ni", "Ni", "Ni", "Ni", "Ni", "Si", "Si", "Si", "Si", "Si", "Si", "Si", "Si", "Si", "Si", "Ni", "Ni", "Ni", "Ni", "Ni", "Ni", "Ni", "Ni", "Ni", "Ni", "Si", "Si", "Si", "Si", "Si", "Si", "Si", "Si", "Si", "Si", "Ni", "Ni", "Ni", "Ni", "Ni", "Ni", "Ni", "Ni", "Ni", "Ni", "Si", "Si", "Si", "Si", "Si", "Si", "Si", "Si", "Si", "Si", "Ni", "Ni", "Ni", "Ni", "Ni", "Ni", "Ni", "Ni", "Ni", "Ni", "Si", "Si", "Si", "Si", "Si", "Si", "Si", "Si", "Si", "Si", "Ni", "Ni", "Ni", "Ni", "Ni", "Ni", "Ni", "Ni", "Ni", "Ni", "Si", "Si", "Si", "Si", "Si", "Si", "Si", "Si", "Si", "Si"], "cartesian_positions_angstrom": [[0.435, 8.221, -15.264], [-5.924, 9.803, -15.183], [-0.33, 11.49, -15.228], [1.259, 5.027, -15.192], [-5.186, 6.684, -15.17], [-4.207, 12.092, -15.162], [-1.785, 2.478, -15.174], [2.984, 7.337, -15.129], [-2.596, 5.762, -15.134], [-3.387, 8.898, -15.099], [-2.071, 12.699, -14.32], [-1.244, 9.508, -14.285], [0.34, 3.034, -14.302], [-0.356, 6.308, -14.226], [-6.844, 7.933, -14.128], [1.797, 8.728, -13.564], [-2.703, 4.033, -13.579], [2.792, 5.552, -13.52], [-4.406, 10.301, -13.494], [-3.754, 6.754, -13.38], [-0.281, 8.066, -12.716], [0.611, 4.664, -12.711], [-1.223, 2.548, -12.703], [-0.064, 10.608, -12.694], [-6.502, 9.93, -12.637], [-3.568, 12.218, -12.688], [-5.833, 6.228, -12.59], [3.538, 7.593, -12.626], [-1.805, 5.885, -12.607], [-2.47, 9.875, -12.386], [-4.463, 8.391, -12.111], [-1.545, 11.964, -11.76], [-5.569, 11.978, -11.611], [-2.271, 7.879, -11.603], [-6.596, 8.012, -11.465], [1.596, 7.876, -11.391], [-1.06, 4.229, -11.328], [-1.974, 2.006, -10.052], [1.961, 5.84, -9.899], [-2.013, 13.851, -9.942], [-6.018, 10.031, -9.877], [-1.999, 10.099, -9.858], [-2.003, 6.096, -9.767], [-4.006, 13.981, -8.362], [0.057, 10.042, -8.388], [-0.038, 2.018, -8.357], [-4.049, 5.994, -8.328], [-4.013, 9.998, -8.327], [0.02, 6.022, -8.27], [-4.02, 3.993, -7.023], [-3.994, 8.001, -7.014], [-4.028, 12.01, -7.018], [0.026, 0.002, -7.066], [-0.038, 3.995, -7.01], [0.054, 8.047, -7.026], [-2.02, 12.001, -5.719], [-5.996, 8.004, -5.722], [-6.027, 12.004, -5.714], [2.043, 8.01, -5.719], [-2.03, 4.001, -5.707], [-1.973, 8.011, -5.731], [-2.001, 10.005, -4.164], [-6.003, 6.003, -4.164], [-6.003, 10.005, -4.164], [2.001, 6.003, -4.164], [-2.001, 2.001, -4.164], [-2.001, 6.003, -4.164], [0.0, 10.005, -2.616], [-4.002, 6.003, -2.616], [-4.002, 10.005, -2.616], [-4.002, 14.007, -2.616], [0.0, 2.001, -2.616], [0.0, 6.003, -2.616], [-4.002, 4.002, -1.308], [-4.002, 8.004, -1.308], [-4.002, 12.006, -1.308], [0.0, 0.0, -1.308], [0.0, 4.002, -1.308], [0.0, 8.004, -1.308], [-2.001, 12.006, 0.0], [-6.003, 8.004, 0.0], [-6.003, 12.006, 0.0], [2.001, 8.004, 0.0], [-2.001, 4.002, 0.0], [-2.001, 8.004, 0.0], [-2.001, 10.005, 1.549], [-6.003, 6.003, 1.549], [-6.003, 10.005, 1.549], [2.001, 6.003, 1.549], [-2.001, 2.001, 1.549], [-2.001, 6.003, 1.549], [0.0, 10.005, 3.098], [-4.002, 6.003, 3.098], [-4.002, 10.005, 3.098], [-4.002, 14.007, 3.098], [0.0, 2.001, 3.098], [0.0, 6.003, 3.098], [-4.002, 4.002, 4.406], [-4.002, 8.004, 4.406], [-4.002, 12.006, 4.406], [0.0, 0.0, 4.406], [0.0, 4.002, 4.406], [0.0, 8.004, 4.406], [-2.001, 12.043, 5.695], [-6.002, 8.009, 5.728], [-6.0, 11.991, 5.714], [1.997, 8.005, 5.709], [-2.0, 3.985, 5.727], [-2.009, 7.97, 5.705], [-2.036, 10.014, 7.172], [2.017, 5.997, 7.247], [-1.995, 14.018, 7.299], [-2.008, 5.98, 7.294], [-6.007, 10.007, 7.302], [1.997, 9.984, 7.295], [-0.092, 10.004, 8.758], [0.032, 5.978, 8.812], [-0.004, 1.926, 8.852], [-3.95, 10.038, 8.812], [-4.002, 6.007, 8.872], [-4.015, 13.989, 8.841], [-0.002, 8.011, 10.039], [-0.154, 11.954, 10.11], [-0.084, 3.96, 10.108], [-3.954, 8.064, 10.133], [-4.082, 12.01, 10.133], [-7.896, 7.918, 10.238], [1.955, 8.508, 11.268], [-6.111, 11.612, 11.466], [-2.126, 3.973, 11.426], [-1.861, 7.586, 11.465], [-5.852, 8.04, 11.513], [-2.075, 12.465, 11.649], [-3.416, 8.707, 12.637], [-4.173, 12.062, 12.623], [-1.812, 2.199, 12.659], [-0.292, 11.603, 12.666], [-2.445, 5.74, 12.685], [-5.285, 6.315, 12.728], [2.962, 7.334, 12.772], [-5.898, 9.817, 12.78], [0.406, 8.071, 12.814], [1.262, 5.128, 12.888], [-2.475, 10.712, 13.382], [-0.832, 4.325, 13.515], [0.028, 1.217, 13.547], [-3.374, 14.006, 13.555], [-1.732, 7.59, 13.745], [0.604, 9.986, 14.186], [-4.941, 8.259, 14.223], [-4.016, 5.202, 14.276], [-5.714, 11.608, 14.251], [1.471, 6.823, 14.375], [-3.556, 12.144, 15.133], [-1.171, 2.588, 15.141], [-2.791, 9.045, 15.172], [-1.931, 5.723, 15.197], [3.641, 7.413, 15.189], [-1.03, 11.234, 15.185], [-5.812, 6.366, 15.251], [-6.564, 9.632, 15.262], [-0.205, 8.102, 15.291], [0.616, 4.832, 15.294], [1.961, 8.685, 16.136], [-2.88, 3.811, 16.109], [-3.638, 7.046, 16.122], [-4.459, 10.255, 16.147], [-5.219, 13.438, 16.132], [-0.446, 6.239, 16.845], [-1.281, 9.484, 16.833], [-2.069, 12.624, 16.812], [-6.836, 7.839, 16.814], [0.344, 3.032, 16.813], [3.011, 7.233, 17.71], [-1.802, 2.448, 17.702], [-2.594, 5.625, 17.707], [-3.402, 8.825, 17.709], [-4.202, 12.039, 17.707], [0.43, 8.194, 17.761], [-0.37, 11.395, 17.776], [-5.164, 6.56, 17.761], [-5.965, 9.779, 17.769], [1.252, 4.974, 17.78], [-0.108, 1.169, 18.663], [-0.905, 4.372, 18.679], [-1.714, 7.569, 18.671], [-2.517, 10.769, 18.674], [-3.314, 13.973, 18.676], [1.491, 6.78, 19.35], [0.696, 9.978, 19.355], [-4.113, 5.168, 19.359], [-4.915, 8.363, 19.353], [-5.708, 11.568, 19.366], [3.636, 7.388, 20.259], [-1.16, 2.569, 20.262], [-1.97, 5.782, 20.259], [-2.767, 8.973, 20.261], [-3.562, 12.171, 20.254], [-0.201, 8.046, 20.307], [-1.001, 11.23, 20.317], [-5.804, 6.432, 20.316], [-6.601, 9.632, 20.312], [0.608, 4.84, 20.31], [1.944, 8.642, 21.217], [-2.85, 3.838, 21.208], [-3.667, 7.043, 21.211], [-4.46, 10.239, 21.206], [-5.248, 13.447, 21.204], [-0.452, 6.253, 21.892], [-1.255, 9.442, 21.901], [-2.052, 12.638, 21.895], [-6.855, 7.839, 21.901], [0.354, 3.049, 21.897], [3.005, 7.216, 22.802], [-1.798, 2.43, 22.8], [-2.603, 5.642, 22.784], [-3.408, 8.837, 22.812], [-4.191, 12.031, 22.801], [0.433, 8.183, 22.874], [-0.362, 11.382, 22.848], [-5.166, 6.57, 22.873], [-5.967, 9.78, 22.869], [1.24, 4.993, 22.849], [-0.103, 1.145, 23.737], [-0.912, 4.379, 23.722], [-1.711, 7.584, 23.75], [-2.488, 10.77, 23.756], [-3.308, 13.956, 23.747], [1.485, 6.781, 24.458], [0.687, 9.997, 24.453], [-4.096, 5.153, 24.458], [-4.947, 8.385, 24.446], [-5.698, 11.559, 24.421]]}}, {"contact_face": "(100)", "contact_strains_percent": [6.9, -3.6], "area_angstrom2": 96.1, "formula": "Ga24In24Ni71P54Si60", "electron_barrier_eV": 0.75, "hole_barrier_eV": 0.99, "interface_energy_J_per_m2": 1.19, "rough_electron_barriers_at_the_semiconductors_upper_and_lower_faces_from_the_field_in_its_middle_eV": [0.57, 0.92], "k_mesh": [4, 4, 1], "largest_force_eV_per_angstrom": 0.058, "relaxation_settled": true, "thickest_mixed_layer_angstrom": 0.0, "contact_atoms": 131, "contact_atoms_over_3.6_angstrom_from_the_semiconductors": 88, "structure_from_the_learned_potential": {"lattice_angstrom": [[4.002, 8.004, 0.0], [-8.004, 8.004, 0.0], [-2.105, 4.865, 40.073]], "species": ["Ni", "Ni", "Ni", "Ni", "Ni", "Ni", "Ni", "Ni", "Ni", "Ni", "Si", "Si", "Si", "Si", "Si", "Si", "Si", "Si", "Si", "Si", "Ni", "Ni", "Ni", "Ni", "Ni", "Ni", "Ni", "Ni", "Ni", "Ni", "P", "P", "P", "P", "P", "P", "In", "In", "In", "In", "In", "In", "P", "P", "P", "P", "P", "P", "Ga", "Ga", "Ga", "Ga", "Ga", "Ga", "P", "P", "P", "P", "P", "P", "In", "In", "In", "In", "In", "In", "P", "P", "P", "P", "P", "P", "Ga", "Ga", "Ga", "Ga", "Ga", "Ga", "P", "P", "P", "P", "P", "P", "In", "In", "In", "In", "In", "In", "P", "P", "P", "P", "P", "P", "Ga", "Ga", "Ga", "Ga", "Ga", "Ga", "P", "P", "P", "P", "P", "P", "In", "In", "In", "In", "In", "In", "P", "P", "P", "P", "P", "P", "Ga", "Ga", "Ga", "Ga", "Ga", "Ga", "P", "P", "P", "P", "P", "P", "Ni", "Ni", "Ni", "Ni", "Ni", "Ni", "Ni", "Ni", "Ni", "Ni", "Ni", "Si", "Si", "Si", "Si", "Si", "Si", "Si", "Si", "Si", "Si", "Ni", "Ni", "Ni", "Ni", "Ni", "Ni", "Ni", "Ni", "Ni", "Ni", "Si", "Si", "Si", "Si", "Si", "Si", "Si", "Si", "Si", "Si", "Ni", "Ni", "Ni", "Ni", "Ni", "Ni", "Ni", "Ni", "Ni", "Ni", "Si", "Si", "Si", "Si", "Si", "Si", "Si", "Si", "Si", "Si", "Ni", "Ni", "Ni", "Ni", "Ni", "Ni", "Ni", "Ni", "Ni", "Ni", "Si", "Si", "Si", "Si", "Si", "Si", "Si", "Si", "Si", "Si", "Ni", "Ni", "Ni", "Ni", "Ni", "Ni", "Ni", "Ni", "Ni", "Ni", "Si", "Si", "Si", "Si", "Si", "Si", "Si", "Si", "Si", "Si"], "cartesian_positions_angstrom": [[-5.001, 5.298, -15.201], [-4.222, 11.729, -15.185], [-1.787, 6.922, -15.15], [0.612, 2.167, -15.127], [1.336, 8.567, -15.117], [-4.319, 7.92, -15.058], [1.314, 4.745, -15.053], [-3.527, 14.371, -15.054], [-1.129, 9.527, -15.038], [-1.902, 3.118, -15.023], [3.44, 8.361, -14.274], [-2.13, 11.5, -14.262], [0.33, 6.683, -14.202], [-5.289, 9.88, -14.165], [-2.832, 5.097, -14.17], [-4.844, 13.146, -13.492], [-5.801, 6.579, -13.476], [-2.474, 8.267, -13.426], [-0.037, 3.579, -13.402], [0.691, 9.917, -13.352], [-4.657, 4.694, -12.778], [-3.986, 11.166, -12.711], [-7.211, 9.552, -12.623], [-1.43, 6.324, -12.605], [-3.954, 15.05, -12.604], [-4.607, 8.314, -12.602], [-1.46, 10.136, -12.552], [1.119, 5.326, -12.538], [-2.106, 3.684, -12.485], [1.468, 7.866, -12.448], [-3.561, 6.428, -11.92], [-1.317, 1.59, -11.86], [-6.002, 11.434, -11.783], [-0.632, 8.203, -11.658], [-2.321, 11.976, -11.489], [-6.333, 7.877, -11.303], [1.974, 6.217, -10.268], [-1.955, 5.542, -9.991], [-1.844, 9.926, -9.908], [-1.967, 2.666, -9.688], [-6.04, 9.942, -9.721], [-2.058, 13.871, -9.716], [0.058, 6.041, -8.461], [-4.189, 14.001, -8.392], [-3.91, 9.933, -8.375], [-3.947, 5.948, -8.324], [0.046, 10.047, -8.265], [-0.011, 2.061, -8.205], [-4.014, 4.024, -6.946], [-3.985, 7.956, -7.026], [-4.024, 11.994, -7.076], [-0.049, -0.024, -7.018], [0.064, 4.108, -7.01], [0.015, 7.978, -7.072], [-2.041, 12.013, -5.719], [-6.012, 7.992, -5.741], [-5.968, 12.007, -5.704], [1.976, 7.995, -5.706], [-1.967, 4.019, -5.708], [-1.981, 7.998, -5.73], [-2.001, 10.005, -4.164], [-6.003, 6.003, -4.164], [-6.003, 10.005, -4.164], [2.001, 6.003, -4.164], [-2.001, 2.001, -4.164], [-2.001, 6.003, -4.164], [0.0, 10.005, -2.616], [-4.002, 6.003, -2.616], [-4.002, 10.005, -2.616], [-4.002, 14.007, -2.616], [0.0, 2.001, -2.616], [0.0, 6.003, -2.616], [-4.002, 4.002, -1.308], [-4.002, 8.004, -1.308], [-4.002, 12.006, -1.308], [0.0, 0.0, -1.308], [0.0, 4.002, -1.308], [0.0, 8.004, -1.308], [-2.001, 12.006, 0.0], [-6.003, 8.004, 0.0], [-6.003, 12.006, 0.0], [2.001, 8.004, 0.0], [-2.001, 4.002, 0.0], [-2.001, 8.004, 0.0], [-2.001, 10.005, 1.549], [-6.003, 6.003, 1.549], [-6.003, 10.005, 1.549], [2.001, 6.003, 1.549], [-2.001, 2.001, 1.549], [-2.001, 6.003, 1.549], [0.0, 10.005, 3.098], [-4.002, 6.003, 3.098], [-4.002, 10.005, 3.098], [-4.002, 14.007, 3.098], [0.0, 2.001, 3.098], [0.0, 6.003, 3.098], [-4.002, 4.002, 4.406], [-4.002, 8.004, 4.406], [-4.002, 12.006, 4.406], [0.0, 0.0, 4.406], [0.0, 4.002, 4.406], [0.0, 8.004, 4.406], [-1.998, 12.03, 5.702], [-6.021, 8.004, 5.689], [-6.022, 11.978, 5.723], [1.981, 7.957, 5.728], [-1.976, 4.018, 5.74], [-1.966, 8.008, 5.728], [-1.972, 10.036, 7.231], [1.994, 9.978, 7.232], [-2.056, 14.035, 7.244], [-6.103, 9.965, 7.268], [2.019, 5.953, 7.297], [-1.898, 6.035, 7.313], [-4.017, 10.058, 8.669], [-3.997, 6.186, 8.688], [0.026, 10.282, 8.787], [-0.101, 1.678, 8.841], [-4.013, 13.982, 8.864], [0.09, 5.67, 8.958], [-3.942, 8.136, 9.959], [-3.879, 4.313, 10.001], [-4.051, 11.956, 10.034], [-0.21, 3.598, 10.133], [3.708, 7.822, 10.369], [0.227, 9.152, 10.803], [0.404, 6.706, 10.939], [-5.926, 8.032, 11.3], [-1.985, 11.722, 11.32], [-6.084, 11.732, 11.321], [-2.124, 8.072, 11.505], [-2.077, 4.196, 11.568], [1.908, 7.945, 12.192], [-1.222, 6.204, 12.404], [-6.483, 9.788, 12.49], [-1.388, 9.921, 12.49], [-4.282, 4.466, 12.488], [-3.783, 11.127, 12.522], [-4.06, 8.608, 12.537], [1.234, 5.481, 12.577], [-3.682, 15.51, 12.664], [1.317, 10.346, 12.674], [-5.421, 6.642, 12.927], [-0.671, 1.606, 13.29], [-2.679, 12.934, 13.32], [-3.245, 6.519, 13.35], [-0.134, 8.153, 13.412], [-5.728, 11.605, 13.559], [2.646, 6.689, 13.988], [-0.476, 4.958, 14.154], [-3.002, 9.806, 14.199], [-6.089, 8.367, 14.229], [0.247, 11.334, 14.342], [1.65, 8.664, 14.862], [-4.718, 5.315, 14.924], [0.926, 2.294, 14.948], [-1.541, 6.929, 14.93], [-3.902, 11.838, 14.972], [-3.234, 14.468, 14.992], [-1.541, 3.106, 15.009], [-4.012, 7.936, 15.067], [-0.892, 9.516, 15.08], [1.61, 4.952, 15.13], [-2.566, 5.084, 15.837], [-4.974, 9.977, 15.937], [0.574, 6.859, 15.877], [-1.822, 11.53, 15.906], [-0.233, 0.434, 15.842], [-5.409, 6.734, 16.6], [0.191, 3.626, 16.642], [-2.232, 8.312, 16.626], [-4.577, 13.242, 16.628], [0.976, 9.97, 16.636], [-4.422, 4.775, 17.419], [-6.823, 9.635, 17.429], [-1.226, 6.364, 17.431], [-3.624, 11.227, 17.452], [1.989, 8.021, 17.42], [-4.327, 8.558, 17.569], [1.299, 5.444, 17.561], [-1.141, 10.146, 17.57], [-3.506, 15.046, 17.516], [-1.922, 3.778, 17.568], [-3.333, 6.59, 18.385], [-5.735, 11.451, 18.382], [-0.123, 8.187, 18.374], [-2.53, 13.048, 18.374], [-0.92, 1.821, 18.38], [-6.135, 8.237, 19.099], [-0.522, 5.008, 19.117], [-2.942, 9.81, 19.107], [2.691, 6.638, 19.1], [0.261, 11.402, 19.107], [-4.723, 5.384, 19.928], [0.891, 2.205, 19.931], [-1.518, 6.984, 19.93], [-3.912, 11.8, 19.929], [1.688, 8.6, 19.926], [-4.026, 7.994, 20.048], [1.588, 4.822, 20.05], [-0.826, 9.585, 20.044], [-3.214, 14.425, 20.039], [-1.625, 3.197, 20.054], [-2.614, 5.174, 20.874], [-5.005, 9.981, 20.873], [0.59, 6.789, 20.877], [-1.806, 11.571, 20.869], [-0.207, 0.385, 20.87], [-5.413, 6.782, 21.599], [0.19, 3.58, 21.6], [-2.212, 8.375, 21.595], [-4.603, 13.181, 21.598], [0.99, 9.983, 21.595], [-4.434, 4.812, 22.419], [-6.817, 9.601, 22.419], [-1.225, 6.406, 22.428], [-3.618, 11.197, 22.421], [1.984, 8.008, 22.416], [-4.314, 8.596, 22.542], [1.286, 5.39, 22.536], [-1.116, 10.192, 22.531], [-3.52, 15.0, 22.534], [-1.923, 3.798, 22.546], [-3.331, 6.618, 23.373], [-5.716, 11.41, 23.367], [-0.124, 8.218, 23.356], [-2.54, 13.022, 23.36], [-0.928, 1.819, 23.361], [-6.113, 8.19, 24.094], [-0.518, 5.042, 24.102], [-2.917, 9.808, 24.102], [2.671, 6.604, 24.08], [0.242, 11.447, 24.094]]}, "structure_relaxed_in_r2scan": {"lattice_angstrom": [[4.002, 8.004, 0.0], [-8.004, 8.004, 0.0], [-2.096, 4.875, 40.044]], "species": ["Ni", "Ni", "Ni", "Ni", "Ni", "Ni", "Ni", "Ni", "Ni", "Ni", "Si", "Si", "Si", "Si", "Si", "Si", "Si", "Si", "Si", "Si", "Ni", "Ni", "Ni", "Ni", "Ni", "Ni", "Ni", "Ni", "Ni", "Ni", "P", "P", "P", "P", "P", "P", "In", "In", "In", "In", "In", "In", "P", "P", "P", "P", "P", "P", "Ga", "Ga", "Ga", "Ga", "Ga", "Ga", "P", "P", "P", "P", "P", "P", "In", "In", "In", "In", "In", "In", "P", "P", "P", "P", "P", "P", "Ga", "Ga", "Ga", "Ga", "Ga", "Ga", "P", "P", "P", "P", "P", "P", "In", "In", "In", "In", "In", "In", "P", "P", "P", "P", "P", "P", "Ga", "Ga", "Ga", "Ga", "Ga", "Ga", "P", "P", "P", "P", "P", "P", "In", "In", "In", "In", "In", "In", "P", "P", "P", "P", "P", "P", "Ga", "Ga", "Ga", "Ga", "Ga", "Ga", "P", "P", "P", "P", "P", "P", "Ni", "Ni", "Ni", "Ni", "Ni", "Ni", "Ni", "Ni", "Ni", "Ni", "Ni", "Si", "Si", "Si", "Si", "Si", "Si", "Si", "Si", "Si", "Si", "Ni", "Ni", "Ni", "Ni", "Ni", "Ni", "Ni", "Ni", "Ni", "Ni", "Si", "Si", "Si", "Si", "Si", "Si", "Si", "Si", "Si", "Si", "Ni", "Ni", "Ni", "Ni", "Ni", "Ni", "Ni", "Ni", "Ni", "Ni", "Si", "Si", "Si", "Si", "Si", "Si", "Si", "Si", "Si", "Si", "Ni", "Ni", "Ni", "Ni", "Ni", "Ni", "Ni", "Ni", "Ni", "Ni", "Si", "Si", "Si", "Si", "Si", "Si", "Si", "Si", "Si", "Si", "Ni", "Ni", "Ni", "Ni", "Ni", "Ni", "Ni", "Ni", "Ni", "Ni", "Si", "Si", "Si", "Si", "Si", "Si", "Si", "Si", "Si", "Si"], "cartesian_positions_angstrom": [[-5.004, 5.293, -15.195], [-4.218, 11.722, -15.186], [-1.795, 6.93, -15.142], [0.59, 2.145, -15.107], [1.33, 8.558, -15.092], [-4.332, 7.906, -15.06], [1.303, 4.74, -15.04], [-3.521, 14.349, -15.041], [-1.153, 9.53, -15.024], [-1.914, 3.124, -14.997], [3.427, 8.326, -14.22], [-2.14, 11.504, -14.22], [0.321, 6.688, -14.178], [-5.292, 9.879, -14.166], [-2.837, 5.109, -14.152], [-4.859, 13.125, -13.491], [-5.766, 6.566, -13.464], [-2.486, 8.256, -13.401], [-0.045, 3.57, -13.369], [0.661, 9.929, -13.311], [-4.659, 4.683, -12.753], [-4.011, 11.182, -12.698], [-7.196, 9.536, -12.61], [-1.443, 6.301, -12.588], [-3.921, 14.988, -12.594], [-4.631, 8.341, -12.605], [-1.493, 10.127, -12.523], [1.108, 5.33, -12.549], [-2.116, 3.713, -12.454], [1.516, 7.892, -12.49], [-3.597, 6.466, -11.896], [-1.308, 1.646, -11.877], [-6.039, 11.453, -11.748], [-0.594, 8.18, -11.65], [-2.339, 11.98, -11.513], [-6.345, 7.876, -11.287], [1.989, 6.224, -10.304], [-1.886, 5.554, -10.038], [-1.872, 9.884, -9.929], [-1.98, 2.644, -9.692], [-6.06, 9.939, -9.711], [-2.021, 13.85, -9.705], [0.087, 6.037, -8.455], [-4.17, 14.0, -8.408], [-3.92, 9.928, -8.378], [-3.901, 5.947, -8.34], [0.024, 10.048, -8.276], [-0.026, 2.065, -8.188], [-4.01, 4.027, -6.956], [-3.982, 7.95, -7.031], [-4.018, 11.994, -7.084], [-0.051, -0.033, -7.018], [0.07, 4.109, -7.0], [0.009, 7.978, -7.074], [-2.036, 12.014, -5.717], [-6.013, 7.993, -5.74], [-5.96, 12.007, -5.698], [1.972, 7.997, -5.705], [-1.968, 4.018, -5.704], [-1.983, 8.0, -5.724], [-2.001, 10.005, -4.164], [-6.003, 6.003, -4.164], [-6.003, 10.005, -4.164], [2.001, 6.003, -4.164], [-2.001, 2.001, -4.164], [-2.001, 6.003, -4.164], [0.0, 10.005, -2.616], [-4.002, 6.003, -2.616], [-4.002, 10.005, -2.616], [-4.002, 14.007, -2.616], [0.0, 2.001, -2.616], [0.0, 6.003, -2.616], [-4.002, 4.002, -1.308], [-4.002, 8.004, -1.308], [-4.002, 12.006, -1.308], [0.0, 0.0, -1.308], [0.0, 4.002, -1.308], [0.0, 8.004, -1.308], [-2.001, 12.006, 0.0], [-6.003, 8.004, 0.0], [-6.003, 12.006, 0.0], [2.001, 8.004, 0.0], [-2.001, 4.002, 0.0], [-2.001, 8.004, 0.0], [-2.001, 10.005, 1.549], [-6.003, 6.003, 1.549], [-6.003, 10.005, 1.549], [2.001, 6.003, 1.549], [-2.001, 2.001, 1.549], [-2.001, 6.003, 1.549], [0.0, 10.005, 3.098], [-4.002, 6.003, 3.098], [-4.002, 10.005, 3.098], [-4.002, 14.007, 3.098], [0.0, 2.001, 3.098], [0.0, 6.003, 3.098], [-4.002, 4.002, 4.406], [-4.002, 8.004, 4.406], [-4.002, 12.006, 4.406], [0.0, 0.0, 4.406], [0.0, 4.002, 4.406], [0.0, 8.004, 4.406], [-1.999, 12.035, 5.704], [-6.027, 8.0, 5.696], [-6.026, 11.97, 5.724], [1.979, 7.952, 5.728], [-1.976, 4.023, 5.736], [-1.971, 8.021, 5.724], [-1.969, 10.045, 7.247], [1.992, 9.979, 7.23], [-2.079, 14.031, 7.264], [-6.12, 9.957, 7.284], [2.007, 5.938, 7.304], [-1.925, 6.046, 7.304], [-4.026, 10.058, 8.676], [-4.014, 6.22, 8.691], [0.037, 10.306, 8.795], [-0.12, 1.678, 8.868], [-4.038, 13.946, 8.89], [0.053, 5.705, 8.948], [-3.937, 8.16, 9.989], [-3.906, 4.342, 9.998], [-4.118, 11.92, 10.073], [-0.26, 3.637, 10.1], [3.69, 7.794, 10.377], [0.239, 9.171, 10.81], [0.402, 6.716, 10.949], [-5.919, 8.039, 11.303], [-1.984, 11.689, 11.306], [-6.184, 11.712, 11.314], [-2.067, 8.078, 11.492], [-2.092, 4.236, 11.589], [1.908, 7.958, 12.211], [-1.197, 6.22, 12.42], [-6.491, 9.783, 12.494], [-1.363, 9.92, 12.515], [-4.284, 4.473, 12.462], [-3.75, 11.156, 12.524], [-4.028, 8.619, 12.526], [1.241, 5.485, 12.583], [-3.662, 15.456, 12.65], [1.368, 10.354, 12.648], [-5.39, 6.655, 12.929], [-0.652, 1.589, 13.296], [-2.731, 13.01, 13.254], [-3.228, 6.526, 13.336], [-0.143, 8.142, 13.426], [-5.717, 11.595, 13.538], [2.65, 6.709, 14.003], [-0.46, 4.938, 14.147], [-2.988, 9.823, 14.196], [-6.086, 8.367, 14.207], [0.253, 11.329, 14.297], [1.64, 8.656, 14.864], [-4.695, 5.325, 14.93], [0.937, 2.281, 14.954], [-1.524, 6.907, 14.935], [-3.887, 11.858, 14.964], [-3.222, 14.474, 15.006], [-1.537, 3.113, 15.011], [-4.007, 7.944, 15.068], [-0.887, 9.534, 15.077], [1.629, 4.938, 15.114], [-2.56, 5.066, 15.826], [-4.966, 9.978, 15.92], [0.59, 6.841, 15.876], [-1.806, 11.545, 15.888], [-0.235, 0.431, 15.836], [-5.396, 6.737, 16.61], [0.198, 3.609, 16.645], [-2.215, 8.314, 16.628], [-4.577, 13.235, 16.641], [0.996, 9.966, 16.636], [-4.419, 4.778, 17.421], [-6.816, 9.63, 17.427], [-1.219, 6.366, 17.416], [-3.618, 11.22, 17.443], [1.988, 8.014, 17.423], [-4.308, 8.568, 17.556], [1.301, 5.426, 17.549], [-1.124, 10.162, 17.549], [-3.498, 15.046, 17.512], [-1.917, 3.773, 17.562], [-3.323, 6.592, 18.377], [-5.73, 11.445, 18.378], [-0.127, 8.197, 18.372], [-2.53, 13.05, 18.369], [-0.919, 1.814, 18.388], [-6.127, 8.232, 19.093], [-0.526, 5.011, 19.107], [-2.933, 9.813, 19.104], [2.689, 6.63, 19.099], [0.265, 11.404, 19.109], [-4.715, 5.385, 19.929], [0.896, 2.195, 19.939], [-1.513, 6.983, 19.934], [-3.902, 11.801, 19.935], [1.688, 8.588, 19.94], [-4.023, 7.991, 20.031], [1.588, 4.811, 20.044], [-0.825, 9.587, 20.043], [-3.212, 14.415, 20.038], [-1.624, 3.199, 20.048], [-2.607, 5.172, 20.87], [-4.996, 9.976, 20.859], [0.592, 6.772, 20.871], [-1.795, 11.571, 20.868], [-0.202, 0.373, 20.869], [-5.404, 6.782, 21.595], [0.196, 3.573, 21.598], [-2.212, 8.373, 21.595], [-4.6, 13.18, 21.599], [0.99, 9.983, 21.593], [-4.425, 4.814, 22.427], [-6.811, 9.599, 22.416], [-1.235, 6.402, 22.441], [-3.61, 11.203, 22.419], [1.974, 8.008, 22.417], [-4.308, 8.598, 22.532], [1.287, 5.381, 22.522], [-1.113, 10.19, 22.535], [-3.507, 14.992, 22.533], [-1.921, 3.795, 22.543], [-3.34, 6.624, 23.38], [-5.708, 11.403, 23.355], [-0.132, 8.211, 23.356], [-2.527, 13.022, 23.365], [-0.922, 1.818, 23.333], [-6.115, 8.202, 24.101], [-0.525, 5.046, 24.11], [-2.927, 9.826, 24.11], [2.663, 6.603, 24.074], [0.247, 11.458, 24.104]]}}], "notes_on_the_results": {"notes": ["in cells 1, 2 and 3 the two interfaces together are rich in the semiconductor's anions, as the search could choose among a face's endings and add atoms; a real contact with fewer to draw on could have another barrier", "the search could add or remove atoms at the chemical potentials given, as if from a reservoir, and the interface energy includes what that gained; had the two crystals been their only source, with pure elements left over or the alloy's proportions shifted, the same cells would give 1.76 J/m², or less if those elements reacted in turn", "along (001) this ordered alloy is a stack of pure planes, and the search tried only three of each face's four endings, so which parent compound's layer meets the contact, and a surplus of up to a plane, may come from that limit or from only a slight preference"]}, "run_times": ["structure search with the learned potential PET-MAD, 6 runs (209 to 234 atoms): 1,097 to 1,418 s each on 16 vCPUs (AMD EPYC).", "r²SCAN relaxation in our DFT code, 3 runs (233 atoms): 432 to 514 s each on 16 vCPUs (Intel Xeon).", "r²SCAN single point in our DFT code (233 atoms): 1,433 s on 60 vCPUs (Intel Xeon).", "r²SCAN single point in our DFT code, 2 runs (233 atoms): 417 to 632 s each on 60 vCPUs (Intel Xeon)."]}